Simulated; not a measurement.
{"formula": "ZnSnN2", "space_group": "I-42d", "property": "point defect", "of": {"defect": "O on N's site"}, "method": {"name": "HSE06 supercell at one k-point, with the atoms held where r²SCAN left them after a search in PBEsol, and corrected for its size", "program": "VASP 6.6.1, with our DFT code for the band gap and the permittivities, and pydefect 0.10.1 for the correction", "known_error": "Twenty donors' levels were 0.13 eV from measured ones on average, but the eight deeper than 0.1 eV were 0.3 off and the worst 1.2."}, "notes": ["Only the nearest neighbours are listed, so longer bonds may be left out.", "A shallow level's depth isn't the hybrid's own, since the model takes its mass and permittivity from the study in r²SCAN."], "caution": "Some of these results are doubtful; see the notes after them.", "values": {"host_band_gap_eV": 1.17, "stable_charges": [1, 0], "transition_levels": [{"charges": "+1/0", "above_valence_band_eV": 1.17, "below_conduction_band_eV": 0.0, "kind": "shallow donor"}]}, "structure": {"cell": {"a": 4.745, "c": 9.575}, "sites": [["Zn", "4a", 0, 0, 0], ["Sn", "4b", 0, 0, 0.5], ["N", "8d", 0.2468, 0.25, 0.125]], "relaxed_in": "r²SCAN", "starting_structure": "a calculated one from the Open Quantum Materials Database"}, "ground_state": {"method": "r²SCAN", "program": "our DFT code", "energy_above_hull_meV_per_atom": 8, "magnetic_order": "none"}, "notes_on_the_results": {"notes": ["Charges from +1 to −1 were calculated, in a supercell of 64 atoms whose images lie 9.5 Å apart. There, at one mean-value k-point, away from Γ, VASP relaxed ten defect structures with PBEsol, and then, with r²SCAN, the best at each charge that the defect held. A relaxation stops, often at its first step in the second functional, once it is predicted to gain under 4 meV more in the first or 8 meV in the second, and that gain is counted. One that runs out of steps may have up to 50 meV left. The size correction (after Kumagai and Oba) uses a static permittivity of 12.5 to 12.8 by axis, from our DFT code's perturbation theory with r²SCAN. That functional gives this crystal a direct gap of only 0.39 eV, so the permittivity is a rough one, from a coarse k-mesh that avoids the points of high symmetry.", "VASP then ran HSE06 on two of the defect's structures and on the perfect cell, with the atoms held. Those are the states that were stable in r²SCAN or might become so, and the hybrid hasn't tested any other charge. The valence-band top is the perfect cell's highest level, moved by r²SCAN's step from its k-point to the true top, and the gap of 1.2 eV is HSE06's by our DFT code. These values leave out spin–orbit coupling, which hardly changes the ground state's gap.", "As the Fermi level rises through the gap, the defect's charge goes from +1 to 0. (+1/0) is shallow: no deeper state of its electron was found, and a hydrogen-like model with a calculated band mass of 0.087 free-electron masses binds it by under 0.01 eV. No negative state was found to be stable in the gap.", "Counting from the valence-band top, the study from r²SCAN's energies, in the same gap, has (+1/0) shallow, under 0.01 eV from the conduction-band bottom by a hydrogen-like model.", "At a charge of +1, it has 2 Sn at 2.10 Å and 2 Zn at 2.21 Å, where N had 2 Zn at 2.05 Å and 2 Sn at 2.07 Å.", "In HSE06 some of the charge is in a band at a charge of 0, so that state is left out.", "At a charge of −1 the extra electrons spread widely from each of the search's usual starting structures that settled in PBEsol, whose conduction band lies too low. So four distorted starting structures were relaxed again at a k-point where that band lies 0.93 eV higher. The lowest structure that kept those electrons localised gave no such state back at the usual k-point, with its atoms held. A DX centre isn't ruled out.", "These further numbers aren't settled. A state at a charge of 0 isn't counted, since some of the charge is in a band. If it is counted, then by HSE06's own states, at +1 and 0, (+1/0) lies 0.85 eV inside the conduction band. The energy of so spread an electron depends on the cell. At its one k-point, the perfect crystal's lowest empty level lies 1.25 eV above the conduction-band bottom, and the electron gains up to 0.15 eV by exchange with itself.", "The remaining notes are on the crystal's structure and ground state.", "The crystal lies 8 meV per atom above another structure of this formula, one from the Materials Project in space group Pna2_1.", "In r²SCAN, a gap as narrow as this crystal's is often half the real one, or less."]}, "run_times": {"this_property": ["Our DFT code, r²SCAN single point (8 atoms, 75 k-points): 5 s on 4 vCPUs (AMD EPYC).", "Our DFT code, HSE06 single point (8 atoms, 147 k-points): 7.5 min on 16 vCPUs (AMD EPYC).", "Our DFT code, r²SCAN single point with band energies (8 atoms, 6×6×6 k-mesh, bands at 4 k-points): 9 s on 4 vCPUs (AMD EPYC).", "Our DFT code, r²SCAN DFPT permittivity and Born charges with their ground state (8 atoms, 75 k-points): 3.1 min on 4 vCPUs (AMD EPYC).", "Our DFT code, r²SCAN DFPT Γ-point phonons with their ground state (8 atoms, 75 k-points): 10 min on 4 vCPUs (AMD EPYC).", "pydefect, finite-size charge corrections, 11 runs: 2 to 3 s each on 4 vCPUs, summing to 24 s.", "Its runs, timed or not, include those on the perfect crystal, and the semilocal search for the defect's structures."]}}